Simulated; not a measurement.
{"formula": "Hf3Si2", "space_group": "P4/mbm", "property": "a structure, formation energy and energy above competing phases from up to four learned potentials", "method": {"name": "a look by learned potentials, starting from the crystal as relaxed in r²SCAN", "program": "UPET 0.3.1; MACE 0.3.16; ASE 3.30", "run_in": "the learned potential PET-MAD", "as_run": ["Learned potentials relaxed the crystal again, with its symmetry kept, so the structure and all values here come from their relaxations and not from DFT's. They give no moments and no gap. This is PET-MAD's structure."], "in_general": "Up to four learned potentials, and not DFT, relax the crystal, its elements and its likeliest competing phases: PET-MAD 1.6 and PET-OMATPES, which learned r²SCAN, and PET-OMat and MACE-MPA-0, which learned PBE. The first that suits it gives the values. None has dispersion or tells magnetic orders apart. For nine in ten dense, nonmagnetic crystals, volume was within 1% of r²SCAN's, and energy above competing phases within 25 meV per atom. ASE relaxes each structure, and our own scripts compare their energies. A gas is taken as a solid, with a fixed correction to r²SCAN's gas in the potentials that learned that functional."}, "notes": ["potential | learned from | space group | volume (Å³ per atom) | formation energy (eV per atom) | height above the lowest mixture (meV per atom)", "Fixed settings of the potentials' relaxations of a crystal and its competing phases, unless a run says otherwise: BFGS moves the atoms and the cell together, in steps of up to 0.15 Å, until the forces are under 0.003 eV/Å or ten energies in a row lie within 0.04 meV per atom. It stops after 300 steps, or fewer in a cell of over 20 atoms, and has then settled only if its energy moved by under 2 meV per atom in the last fifth of those steps."], "values": {"volume_in_a_learned_potential_at_its_own_relaxed_structure_in_Å³_per_atom": 17.94, "formation_energy_in_a_learned_potential_at_its_own_relaxed_structures_in_eV_per_atom": -0.848, "energy_above_competing_phases_in_a_learned_potential_at_its_own_relaxed_structures_in_meV_per_atom": -25}, "structure": {"cell": {"a": 7.001, "c": 3.658}, "sites": [["Hf", "2a", 0, 0, 0], ["Hf", "4h", 0.1732, 0.6732, 0.5], ["Si", "4g", 0.3764, 0.8764, 0]], "relaxed_in": "r²SCAN", "starting_structure": "a calculated one from the Materials Project"}, "notes_on_the_results": {"notes": ["Learned potentials relaxed the crystal again, with its symmetry kept, so the structure and all values here come from their relaxations and not from DFT's. They give no moments and no gap. This is PET-MAD's structure.", "Relaxed Hf₃Si₂: space group P4/mbm, 10 atoms in the primitive cell, 17.94 Å³ per atom, 10.96 g/cm³", "{\"group\": \"P4/mbm\", \"cell\": {\"a\": 6.971, \"c\": 3.691}, \"sites\": [[\"Hf\", \"2a\", 0, 0, 0], [\"Hf\", \"4h\", 0.1741, 0.6741, 0.5], [\"Si\", \"4g\", 0.3767, 0.8767, 0]]}", "Neighbours: Hf1 has 4 Si at 2.76 Å and 10 Hf (8 at 3.17 and 2 at 3.69 Å). Hf2 has 6 Si (2 at 2.72 and 4 at 2.80 Å) and 11 Hf at 3.17 to 3.69 Å. Si has 1 Si at 2.43 Å and 8 Hf (2 at 2.72, 2 at 2.76 and 4 at 2.80 Å).", "PET-MAD | r²SCAN | P4/mbm | 17.94 | −0.848 | −25", "PET-OMATPES | r²SCAN | P4/mbm | 17.86 | −0.843 | −18", "PET-OMat | PBE | P4/mbm | 18.10 | −0.800 | −29", "MACE-MPA-0 | PBE | P4/mbm | 17.88 | −0.808 | −27", "Each potential's energies are on its own scale. It relaxed the elements too, and the listed phases that were likeliest to compete: 6 compounds of other formulas. In PET-MAD the energy above these competing phases is −25 meV per atom, which is the height above the mixture.", "In each potential, the lowest mixture is 60% Hf₅Si₄ (from the Materials Project, space group P4_12_12) and 40% Hf₂Si (from the Materials Project, space group I4/mcm), by atoms.", "Relaxing the crystal took 7 steps in PET-MAD, 9 steps in PET-OMATPES (from PET-MAD's result), 9 steps in PET-OMat and 7 steps in MACE-MPA-0."]}, "run_times": {"this_calculation": ["The learned potentials MACE-MPA-0, PET-MAD, PET-OMat and PET-OMATPES, relaxation in each, 11 runs: from 15 s (10 atoms) to 34 s (36 atoms) on 4 vCPUs, summing to 4.3 min."]}}